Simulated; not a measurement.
{"formula": "Ag2HgGeTe3S", "space_group": "Cm", "property": "point defect", "of": {"defect": "S vacancy"}, "method": {"name": "HSE06 supercell at one k-point, with the atoms held where r²SCAN+rVV10 left them after a search in PBEsol, and corrected for its size", "program": "VASP 6.6.1, with our DFT code for the band gap and the permittivities, and pydefect 0.10.1 for the correction", "known_error": "Seven anion vacancies' levels were 0.5 eV from measured ones on average."}, "notes": ["The remaining notes are on the crystal's structure and ground state.", "r²SCAN+rVV10 puts Cu's and Ag's filled d levels too high, so such a compound's gap is typically 0.6 to 1.1 eV too narrow, and can close."], "caution": "Some of these results are doubtful; see the notes after them.", "structure": {"cell": {"a": 8.753, "b": 8.765, "c": 7.413, "beta": 125.43}, "sites": [["Ag", "4b", 0, 0.217, 0], ["Hg", "2a", 0.4256, 0, 0.5103], ["Ge", "2a", 0.9636, 0, 0.5453], ["Te", "2a", 0.3332, 0, 0.8138], ["Te", "4b", 0.3771, 0.2689, 0.2792], ["S", "2a", 0.8436, 0, 0.7389]], "relaxed_in": "r²SCAN+rVV10", "starting_structure": "a calculated one from the Open Quantum Materials Database"}, "values": {"host_band_gap_eV": 0.75, "stable_charges": [0], "further_charges_may_be_stable": true, "transition_levels": []}, "ground_state": {"method": "r²SCAN+rVV10", "program": "our DFT code", "energy_above_hull_meV_per_atom": 37, "magnetic_order": "none"}, "notes_on_the_results": {"notes": ["Charges from +2 to 0 were calculated, in a supercell of 48 atoms whose images lie 11.5 Å apart. There, at one mean-value k-point, away from Γ, VASP relaxed six defect structures with PBEsol, and then, with r²SCAN+rVV10, the best at each charge that the defect held. A relaxation stops, often at its first step in the second functional, once it is predicted to gain under 4 meV more in the first or 8 meV in the second, and that gain is counted. One that runs out of steps may have up to 50 meV left. The size correction (after Kumagai and Oba) uses a static permittivity taken as 12.2 to 16.4 by axis. In our DFT code's perturbation theory with r²SCAN a polar vibration is too near zero in frequency to fix the permittivity, and that vibration is taken as real and very soft. That functional gives this crystal a direct gap of only 0.36 eV, so the permittivity is a rough one, from a coarse k-mesh that avoids the points of high symmetry.", "VASP then ran HSE06 on one of the defect's structures and on the perfect cell, with the atoms held. Those are the states that were stable in r²SCAN or might become so, and the hybrid hasn't tested any other charge. The valence-band top is the perfect cell's highest level, moved by r²SCAN's step from its k-point to the true top, and the gap of 0.8 eV is HSE06's by our DFT code. These values leave out spin–orbit coupling, which narrows the ground state's gap by 0.10 eV.", "The defect is neutral at every Fermi level, with no level found in the gap. No positive state was found to be stable in the gap. No negative state was found to be stable in the gap.", "Counting from the valence-band top, the study from r²SCAN+rVV10's energies, in the same gap, has no level in the gap.", "At a charge of 0, its nearest Ge (at first 2.22 Å away) moves about 0.45 Å inwards, and its 2 nearest Ag (at first 2.48 Å away) move by 0.5 to 0.7 Å outwards.", "No run was made at a negative charge, since the search stops where PBEsol shows no level of the defect's own for more electrons, so such a state isn't ruled out."]}, "run_times": {"this_property": ["Our DFT code, r²SCAN single point, 2 runs (8 atoms): 8 s (36 k-points) and 23 s (180 k-points) on 4 vCPUs (AMD EPYC).", "Our DFT code, r²SCAN single point with band energies (8 atoms, 100 k-points, bands at 171 k-points): 14 s on 16 vCPUs (AMD EPYC).", "Our DFT code, r²SCAN single point with band energies (8 atoms, 100 k-points, bands at 23 k-points): 23 s on 4 vCPUs (AMD EPYC).", "Our DFT code, HSE06 single point with band energies (8 atoms, 75 k-points, bands at 3 k-points): 2.3 min on 16 vCPUs (AMD EPYC).", "Our DFT code, HSE06 single point (8 atoms, 75 k-points): 2.1 min on 16 vCPUs (AMD EPYC).", "Our DFT code, r²SCAN single point with band energies (8 atoms, 75 k-points, bands at 4 k-points): 13 s on 4 vCPUs (AMD EPYC).", "Our DFT code, r²SCAN DFPT permittivity and Born charges with their ground state (8 atoms, 32 k-points): 2.4 min on 16 vCPUs (AMD EPYC).", "Our DFT code, r²SCAN DFPT Γ-point phonons with their ground state (8 atoms, 32 k-points): 11 min on 16 vCPUs (AMD EPYC).", "pydefect, finite-size charge corrections, 3 runs: 3 s each on 4 vCPUs (AMD EPYC), summing to 9 s.", "Its runs, timed or not, include those on the perfect crystal, and the semilocal search for the defect's structures."]}}